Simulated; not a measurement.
{"formula": "HfTiZnAl", "space_group": "P4mm", "property": "electric field gradients and quadrupole couplings", "method": {"name": "r²SCAN", "program": "dft", "known_error": "In our tests on 74 crystals, none a known magnet or with a U, 83 quadrupole couplings lay typically 10% from the measured ones, but small ones can be far off, and in four salts with nearly degenerate d orbitals Fe's Mössbauer splittings were mostly 1.6 to 3 times too large."}, "notes": ["The gradients are for atoms at rest. Vzz is the tensor's principal value of largest size. A coupling is the size of eQVzz/h, for the isotope's tabulated quadrupole moment Q (Stone, IAEA, INDC(NDS)-0833, 2021).", "Spin–orbit coupling is left out, which can move the gradients at and beside Hf. In our tests it moved some heavy elements' by next to nothing, and Bi's in Bi₂Se₃ by over half.", "The gradients are those of the magnetic state, whose order, uneven filling of the orbitals or slight distortion can give a site a gradient or an asymmetry that the structure's symmetry forbids. Where it makes a site's atoms differ, the largest is given. An NQR line leaves out the hyperfine field of that order, which would split it.", "The remaining notes are on the crystal's structure and ground state.", "r²SCAN can give a metal moments that are too large, or that the real one lacks, and can choose the wrong order."], "caution": "Some of these results are doubtful; see the notes after them.", "structure": {"cell": {"a": 2.929, "c": 7.931}, "sites": [["Hf", "1a", 0, 0, 0], ["Ti", "1a", 0, 0, 0.4914], ["Zn", "1b", 0.5, 0.5, 0.2555], ["Al", "1b", 0.5, 0.5, 0.7375]], "relaxed_in": "r²SCAN", "starting_structure": "a calculated one from the Alexandria database"}, "values": {"sites": {"Hf": {"Vzz_1e21_V_per_m2": 9.61, "asymmetry": 0.0, "isotope": "177Hf", "quadrupole_coupling_size_MHz": 783, "highest_NQR_line_MHz": 168}, "Ti": {"Vzz_1e21_V_per_m2": 1.47, "asymmetry": 0.0, "isotope": "49Ti", "quadrupole_coupling_size_MHz": 8.76, "highest_NQR_line_MHz": 1.88}, "Zn": {"Vzz_1e21_V_per_m2": -4.59, "asymmetry": 0.0, "isotope": "67Zn", "quadrupole_coupling_size_MHz": 13.5, "highest_NQR_line_MHz": 4.06}, "Al": {"Vzz_1e21_V_per_m2": -2.27, "asymmetry": 0.0, "Vzz_axis": "along c", "isotope": "27Al", "quadrupole_coupling_size_MHz": 8.06, "highest_NQR_line_MHz": 2.42}}}, "ground_state": {"method": "r²SCAN", "program": "dft", "energy_above_hull_meV_per_atom": 78, "magnetic_order": "ferromagnetic", "kind_of_order_is_decided_in_this_method": false}, "notes_on_the_results": {"notes": ["By Löwdin's projections, Al's p orbital along the axis of Vzz holds 0.99 electrons, and the two across it 0.76 each on average. These counts move charge from anions to cations, so they compare only between sites with like neighbours, and to about 0.03 electron. In our tests such counts followed large changes of a gradient, but not always those of about 10%.", "At Hf, Ti and Zn, a coarser mesh of k-points may change the gradient by up to a quarter, or by 0.04 × 10²¹ V/m² where it is small.", "The remaining notes are on the crystal's structure and ground state.", "The magnetic order is undecided, since the lowest states are too close to rank with confidence."]}, "run_times": {"this_property": ["r²SCAN single point with electric field gradients, 2 runs (4 atoms, spin-polarised): 74 s (5,488 k-points) and 2.8 min (14,580 k-points) on 16 vCPUs (AMD EPYC).", "r²SCAN single point (4 atoms, 3,072 k-points, spin-polarised): 2.2 min on 4 vCPUs (Intel Xeon).", "Together these used 73 vCPU-minutes."]}}